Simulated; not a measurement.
{"formula": "C2H12Fe2N2O10P2", "space_group": "P2_1/c", "property": "Bader charges", "method": {"name": "r²SCAN+U+rVV10 (U = 2.5 eV on Fe), with Bader's analysis of the density", "program": "our DFT code", "known_error": "In our tests on over 100 crystals, our DFT code's and VASP's mean charges of an element differed by 0.01 e in the median, and by about 0.3 e at most, in perchlorates, where our DFT code's match a calculation with all the electrons."}, "notes": ["Sites are numbered by element in the order of the structure's list, and are given only where an element's atoms differ by 0.05 e or more.", "A Bader charge is not an oxidation state: in a salt it's usually smaller, and in an alloy it also counts how the atoms share the space.", "Our own script averages the atoms' charges, and gives any maximum of the density on a bond between two like atoms of a non-metal or metalloid to those atoms.", "The remaining notes are on the crystal's structure and ground state.", "In our tests on oxides, the gap in r²SCAN with a U missed measured ones by 0.5 eV on average, and was about as often too wide as too narrow.", "r²SCAN+U+rVV10 can choose the wrong magnetic order, or give one to a crystal that really has none."], "structure": {"cell": {"a": 4.491, "b": 6.125, "c": 18.371, "beta": 94.3}, "sites": [["N", "4e", 0.0557, 0.2344, 0.4524], ["H", "4e", 0.0946, 0.6067, 0.0623], ["H", "4e", 0.1435, 0.2194, 0.9048], ["H", "4e", 0.2198, 0.659, 0.4681], ["H", "4e", 0.221, 0.1751, 0.4897], ["H", "4e", 0.2735, 0.5237, 0.5545], ["H", "4e", 0.3688, 0.614, 0.6897], ["Fe", "4e", 0.0039, 0.6411, 0.2542], ["C", "4e", 0.108, 0.5886, 0.5135], ["P", "4e", 0.4919, 0.1, 0.6539], ["O", "4e", 0.1542, 0.6136, 0.6933], ["O", "4e", 0.2361, 0.1055, 0.7083], ["O", "4e", 0.3211, 0.105, 0.3257], ["O", "4e", 0.3254, 0.6888, 0.3333], ["O", "4e", 0.3588, 0.0832, 0.576]], "relaxed_in": "r²SCAN+U+rVV10 (U = 2.5 eV on Fe)", "starting_structure": "a measured one from the Crystallography Open Database"}, "values": {"mean_charges_e": {"N": -1.18, "H": 0.39, "Fe": 2.01, "C": 0.31, "P": 3.87, "O": -1.46}, "charges_of_unlike_sites_e": {"H1": 0.53, "H2": 0.5, "H3": 0.09, "H4": 0.52, "H5": 0.07, "H6": 0.61, "O1": -1.26, "O2": -1.5, "O3": -1.51, "O4": -1.51, "O5": -1.54}, "mean_basin_volumes_Å3": {"N": 12.5, "H": 3.5, "Fe": 7.5, "C": 7.9, "P": 2.8, "O": 14.8}}, "ground_state": {"method": "r²SCAN+U+rVV10", "program": "our DFT code", "energy_above_hull_meV_per_atom": 60, "magnetic_order": "antiferromagnetic"}, "run_times": {"this_property": ["Our DFT code, r²SCAN+U+rVV10 single point with Bader charges (60 atoms, 72 k-points, spin-polarised): 2.0 min on 16 vCPUs (AMD EPYC)."]}}